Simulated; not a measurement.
{"formula": "La2MoO6", "space_group": "I4_1/acd", "property": "refractive index and optical absorption", "method": {"name": "r²SCAN by independent particles, moved to HSE06's gap, without excitons, local fields, phonons or spin–orbit coupling", "program": "dft", "known_error": "In our tests on 54 crystals with direct gaps over 1.2 eV, it missed the refractive index measured below the gap by 3% on average, while Abbe numbers were about a quarter too high, and absorption near the edge was often only half the measured."}, "notes": ["r²SCAN misplaces the f levels of La, so the transitions from or to them are unreliable.", "The onsets share the error of HSE06's gap. In our tests on 25 oxides of early transition metals to which it gave 2 to 4 eV, HSE06 missed the measured gap, mostly an edge of absorption, by 0.4 eV on average, and was usually too wide.", "The remaining notes are on the crystal's structure and ground state.", "In a wide-gap oxide of Ti, V, Nb, Ta, Mo or W, the gap in r²SCAN is typically 0 to 15% below the measured edge of absorption, by our tests."], "values": {"refractive_index_at_long_wavelengths": 2.08, "electronic_permittivity": 4.35, "refractive_index_at_589_nm": 2.14, "refractive_index_at_589_nm_by_polarisation": {"across c": 2.11, "along c": 2.19}, "birefringence_at_long_wavelengths": 0.07, "birefringence_at_589_nm": 0.08, "abbe_number": 28, "onset_of_direct_absorption_at_1_per_μm_eV": 4.21, "onset_above_band_gap_eV": 0.2, "onset_of_direct_absorption_at_10_per_μm_eV": 4.93, "direct_absorption_at_589_nm_per_μm": 0, "efficiency_of_an_ideal_solar_cell_0.5_μm_thick_by_direct_absorption_percent": 0.0}, "structure": {"origin_choice": 2, "cell": {"a": 5.799, "c": 32.122}, "sites": [["La", "16d", 0, 0.25, 0.0385], ["Mo", "8a", 0, 0.25, 0.375], ["O", "16e", 0.2441, 0, 0.25], ["O", "32g", 0.1667, 0.0816, 0.8398]], "relaxed_in": "r²SCAN", "starting_structure": "a calculated one from the Materials Project"}, "measured": ["The measured optical gap is 3.65 eV, at an unstated temperature, by reflection spectroscopy, on a powder, taken here to be of the form with space group I4_1/acd (Jüstel et al., 2008).", "A measured optical gap includes the effect of vibrations, which usually narrow it, by as much as 1 eV in the widest gaps. The exciton's binding lowers it too, and only some calculations include that. It can lie above a calculated one where the gap is indirect or forbidden, or where it is read from a Tauc plot, which depends on the kind of transition that is assumed."], "ground_state": {"method": "r²SCAN", "program": "dft", "energy_above_hull_meV_per_atom": 0, "magnetic_order": "none"}, "notes_on_the_results": {"notes": ["Every transition is moved up by 0.97 eV, which makes the least direct gap 4.14 eV, as in HSE06. The band gap in HSE06 is 4.00 eV, and without phonons nothing is absorbed between the two.", "The transition across r²SCAN's least direct gap, at Γ, is forbidden or nearly so: its Kane energy 2|p|²/m is under 0.01 eV. The first transition at that point whose mean Kane energy is 1 eV or more lies 1.41 eV higher.", "Up to 11 eV, the mean ε₂, smoothed, has 5 peaks, of which the lowest in energy and the most prominent are 3.7 at 5.5 eV, 4.3 at 6.4 eV, 6.7 at 9.0 eV and 5.9 at 10.0 eV."]}, "run_times": {"this_property": ["HSE06 single point with band energies (36 atoms, 25 k-points, bands at 3 k-points): 7.5 min on 16 vCPUs (AMD EPYC).", "r²SCAN single point with independent-particle optics (36 atoms, 49 k-points, 229 empty bands): 11 min on 16 vCPUs (AMD EPYC).", "r²SCAN single point with independent-particle optics (36 atoms, 49 k-points, 1 k-point for the optics, 174 empty bands): 60 s on 4 vCPUs (Intel Xeon).", "Together these used 5.1 vCPU-hours."]}}